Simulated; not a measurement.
{"formula": "BaBi4Ti4O15", "space_group": "I4/mmm", "property": "Bader charges", "method": {"name": "r²SCAN, with Bader's analysis of the density", "program": "our DFT code", "known_error": "In our tests on over 100 crystals, our DFT code's and VASP's mean charges of an element differed by 0.01 e in the median, and by about 0.3 e at most, in perchlorates, where our DFT code's match a calculation with all the electrons."}, "notes": ["Sites are numbered by element in the order of the structure's list, and are given only where an element's atoms differ by 0.05 e or more.", "A Bader charge is not an oxidation state: in a salt it's usually smaller, and in an alloy it also counts how the atoms share the space.", "Our own script averages the atoms' charges, and gives any maximum of the density on a bond between two like atoms of a non-metal or metalloid to those atoms.", "The values leave out spin–orbit coupling.", "The remaining notes are on the crystal's structure and ground state.", "With spin–orbit coupling a gap in r²SCAN is usually too narrow, so it needn't be nearer the real one than the gap without."], "values": {"mean_charges_e": {"Ba": 1.56, "Bi": 2.0, "Ti": 2.33, "O": -1.26}, "charges_of_unlike_sites_e": {"O1": -1.35, "O2": -1.21, "O3": -1.19, "O4": -1.28, "O5": -1.28, "O6": -1.27}, "mean_basin_volumes_Å3": {"Ba": 19.7, "Bi": 17.8, "Ti": 6.7, "O": 12.3}}, "structure": {"cell": {"a": 3.866, "c": 40.35}, "sites": [["Ba", "2a", 0, 0, 0], ["Bi", "4e", 0, 0, 0.1038], ["Bi", "4e", 0, 0, 0.2192], ["Ti", "4e", 0, 0, 0.3477], ["Ti", "4e", 0, 0, 0.449], ["O", "2b", 0, 0, 0.5], ["O", "4d", 0, 0.5, 0.25], ["O", "4e", 0, 0, 0.3038], ["O", "4e", 0, 0, 0.4017], ["O", "8g", 0, 0.5, 0.0515], ["O", "8g", 0, 0.5, 0.1429]], "relaxed_in": "r²SCAN", "starting_structure": "a calculated one from the Alexandria database"}, "ground_state": {"method": "r²SCAN", "program": "our DFT code", "energy_above_hull_meV_per_atom": 54, "magnetic_order": "none"}, "notes_on_the_results": {"notes": ["The remaining notes are on the crystal's structure and ground state.", "Without spin–orbit coupling, a wide gap in r²SCAN of an oxide of Bi is typically within about 10% of the measured edge of absorption."]}, "run_times": {"this_property": ["Our DFT code, r²SCAN single point with Bader charges (24 atoms, 121 k-points): 67 s on 4 vCPUs (Intel Xeon)."]}}